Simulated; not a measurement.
{"formula": "K6MnF8", "space_group": "Fm-3m", "property": "relaxed structure and formation energy", "method": {"name": "r²SCAN+U (U = 1.7 eV on Mn)", "program": "dft", "known_error": "On oxides and halides with a U in our tests, it missed measured formation enthalpies by 0.03 eV per atom and volumes by 1% on average. Its competing phases and elements may have used any of our builds. Put on one zero, their energies agreed within 0.13 meV per atom in nine of ten, but about one magnetic run in fifty ended in another state."}, "notes": ["A learned potential took the relaxation's first steps, and DFT finished it. No distortion of lower symmetry was looked for, except any that an order of spins or orbitals brings, so the crystal may be unstable against one.", "The hull is built from a list of measured and predicted phases of these elements, in the same method. Most of those were relaxed by a learned potential and then loosely by DFT, which in a few left the potential's cell as it was.", "The energies of the metals with a U, and of O₂, F₂ and Cl₂, each have a shift that is fitted to measured formation enthalpies.", "In our tests on fluorides of Cr and Co, the method favoured the metal's higher valence by about 0.2 eV per metal atom, which bears on the energy above the hull.", "A label such as F1 counts that element's sites, in the structure's order.", "The formation energy is relative to bcc K, Mn's fitted energy and F₂'s fitted energy.", "Our list of phases has no other structure of this formula, so none was compared.", "In our tests on five chlorides and bromides, the gap in r²SCAN with a U was up to 1.5 eV too narrow. We have tested no fluoride, whose gap may be several eV too narrow.", "r²SCAN+U can choose the wrong magnetic order, or give one to a crystal that really has none."], "caution": "Some of these results are doubtful; see the notes after them.", "structure": {"cell": {"a": 10.476}, "sites": [["K", "24d", 0, 0.25, 0.25], ["Mn", "4a", 0, 0, 0], ["F", "8c", 0.25, 0.25, 0.25], ["F", "24e", 0.2053, 0, 0]], "relaxed_in": "r²SCAN+U (U = 1.7 eV on Mn)", "before_relaxation": {"source": "a calculated one, made by putting other elements into a structure from the Materials Project or the Crystallography Open Database and relaxing it with the learned potential PET-OMat", "space_group": "Fm-3m", "cell": {"a": 10.65}, "sites": [["K", "24d", 0, 0.25, 0.25], ["Mn", "4a", 0, 0, 0], ["F", "8c", 0.25, 0.25, 0.25], ["F", "24e", 0.2054, 0, 0]]}}, "values": {"formation_energy_eV_per_atom": -2.958, "energy_above_hull_meV_per_atom": 14, "band_gap_eV": 3.53, "gap_is_direct": false, "least_direct_gap_eV": 3.55, "density_g_per_cm3": 2.55, "volume_Å3_per_atom": 19.16, "magnetic_order": "ferromagnetic", "kind_of_order_is_decided_in_this_method": false, "net_moment_μB_per_formula_unit": 5.0, "dimensions_of_bonding": 3, "is_polar": false, "nearest_neighbours_Å": {"Mn–F": 2.15, "K–F": 2.62}, "neighbours": {"K": "6 F (2 at 2.62 and 4 at 2.66 Å) [KF₆ octahedron, angles 70 to 110°]", "Mn": "6 F at 2.15 Å [MnF₆ octahedron]", "F1": "6 K at 2.62 Å", "F2": "1 Mn at 2.15 Å and 4 K at 2.66 Å"}, "shortest_distances_of_other_pairs_Å": {"K–K": 3.7, "K–Mn": 3.7}, "lowest_mixture_of_other_formulas": [{"formula": "KF", "space_group": "Fm-3m", "share_of_atoms": 0.6, "formation_energy_eV_per_atom": -2.939, "structure_is_from": "the Materials Project"}, {"formula": "K3Mn2F7", "space_group": "I4/mmm", "share_of_atoms": 0.4, "formation_energy_eV_per_atom": -3.021, "structure_is_from": "the Materials Project"}], "energy_above_that_mixture_meV_per_atom": 14}, "notes_on_the_results": {"notes": ["The magnetic order is undecided, since the lowest states are too close to rank with confidence. The spins lie 7.4 Å or more apart and hardly couple, so they would be paramagnetic at all but the lowest temperatures.", "The gap depends on the order: in r²SCAN+U and on the same k-points, another state, with opposed spins and no net moment, has a gap that is 0.08 eV wider.", "Occupations of the d shells' natural orbitals, out of 1 for each spin, with U = 1.7 eV on Mn: Mn, majority 1.00 × 5 and minority 0.07 × 2, 0.02 × 3.", "The band gap is indirect, from X to Γ. Both edges of the gap belong to the majority spin. The least direct gap within one spin lies at Γ."]}, "run_times": {"relaxation_and_ground_state": ["The learned potential PET-OMat, first guess at the structure, which DFT may not use (15 atoms): 6 s on 4 vCPUs (AMD EPYC).", "r²SCAN+U single point, 6 runs (spin-polarised): from 6 s (15 atoms, 4×4×4 k-mesh, light settings) to 16 s (15 atoms, 5×5×5 k-mesh) on 4 vCPUs, summing to 64 s.", "r²SCAN+U single point, 2 runs (30 atoms, spin-polarised): 11 s (32 k-points, light settings) and 26 s (64 k-points) on 16 vCPUs (Intel Xeon).", "r²SCAN+U relaxation (15 atoms, 3×3×3 k-mesh, spin-polarised, 5 steps): 9 s on 4 vCPUs (AMD EPYC 9R45).", "r²SCAN+U single point with band energies, 2 runs (15 atoms, 128 k-points, spin-polarised): 11 s (bands at 5 k-points) and 14 s (bands at 20 k-points) on 4 vCPUs (AMD EPYC 9R45).", "Together these used 17 vCPU-minutes."]}}